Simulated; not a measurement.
{"property": "adsorption energy", "adsorbate": "N2O", "adsorbate_name": "nitrous oxide", "adsorbate_formula": "N2O", "surface": "θ-TaN(0001), with a full layer of NH in the places of the next N", "series": ["Adsorption of oxidants on θ-TaN(0001), with a full layer of NH in the places of the next N, changing the oxidant", "Adsorption of N2O on NHx-ended nitrides, changing the nitride"], "definition": "The energy of the slab with one adsorbate, less those of the relaxed clean slab and the free adsorbate, so that a negative one means binding. It has no zero-point, thermal or spin–orbit term.", "method": "Plane-wave PAW DFT, with a dipole correction and Gaussian smearing of 0.2 eV, extrapolated to none. r²SCAN+rVV10 relaxed the slabs at a cutoff of 570 eV with a shifted 2×2 mesh, and their energies are single points with a shifted 3×3 mesh. rev-vdW-DF2 and vdW-DF2 each relaxed the lowest structure and its references again, with no search of its own (so a looser form may be lower in it) and with the slab scaled to its own lattice, at 510 eV (570 for vdW-DF2). The free adsorbate is in a box, at Γ with 0.01 eV of smearing. The DFT code's cutoffs are the middle of a smooth edge, and its single points have its search for lower electronic states. The slab's runs have no spin.", "slab": "The slab was cut from the bulk crystal, with 7 atomic layers, and Ta outermost on both sides. The lowest 3 are held at the bulk's places. Its cell has 48 Ta, 48 N and 12 H, and one adsorbate on one side, which is 1.12 per nm².", "search": "The learned potential PET-MAD with D3 and another learned potential proposed poses from 208 starts and 24 further moves. DFT took a few steps in 13 trials, and went on to relax 5. The search was for the whole molecule, and didn't look for its reactions, whose products may lie much lower. Starts were put in contact, so a barrier may lie between the gas and a structure here.", "known_errors": "This sort of face wasn't checked against measurements. On others r²SCAN+rVV10 mostly bound small adsorbates too strongly, with mean errors of 23% for atoms, radicals and CO on bare metals, 31% for other molecules there and 41% on bare conducting compounds. Against the RPA on its own structures, on Cu, Ru, Mo and TiN, r²SCAN+rVV10 bound molecules more strongly by 0.42 eV on average (44%, in 38 cases), and atoms and radicals by 0.45 eV (12%, in 17). rev-vdW-DF2 did so by 21% and 13%. In 70 random cases, two searches that were at least as thorough as this one differed by over 0.05 eV in five (by up to 1.2 eV, or about 50%), and in a sixth only one of them found a minimum with the molecule whole. So a lower structure is missed in a few per cent or more. In 25 cases, 1.3 to 2 times the area moved the energy by 0.02 eV on average (1%), and 0.19 at most. On ten metallic faces two more held layers moved CO's and O's energies by 0.06 eV on average (2%), and by 0.13 at most.", "notes": ["θ-TaN has the structure of WC, and isn't the usual hexagonal phase, ε. Barrier films are mostly cubic or amorphous. The full, ordered layer is an idealised ending."], "adsorption_energy_eV": {"r²SCAN+rVV10": -0.19, "rev-vdW-DF2": -0.16, "vdW-DF2": -0.19}, "agreement": "The 3 functionals agree on the sign. They span 0.03 eV, or 16% of r²SCAN+rVV10's value.", "lower_product_from_another_start": {"about": "So in r²SCAN+rVV10 the whole adsorbate is at best metastable. The barrier to this wasn't calculated and may be high, and other products may lie lower.", "binding": "It is split into N2 (with no bond to the surface) and O (bonded to the surface's Ta). Within the adsorbate 1 N–O bond opened. Within the slab 3 Ta–N bonds opened.", "energy_from_the_same_zero_eV": {"r²SCAN+rVV10": -3.15, "rev-vdW-DF2": -2.53, "vdW-DF2": -4.26}}, "in_r²SCAN+rVV10": {"geometry": {"about": "A bond here is a distance within 0.4 Å of the sum of two covalent radii, or 0.3 Å with H.", "binding": "No atom of it is within bonding distance of the surface, and it has no ordinary hydrogen bond.", "pair_that_comes_nearest_to_a_bond_ang": {"adsorbate N to surface H": 2.44}, "height_of_its_lowest_O_over_the_outermost_N_ang": 3.12, "its_most_changed_bonds_free_and_adsorbed_ang": {"N–O": [[1.179, 1.18]], "N–N": [[1.126, 1.126]]}, "largest_move_in_the_slab_but_for_H_ang": {"N": 0.01}, "shortest_distance_to_its_periodic_images_ang": 8.19}, "parts_of_the_energy_eV": {"straining_the_slab": 0.01, "straining_the_adsorbate": 0.0, "joining_the_two_in_those_shapes": -0.2}, "rVV10's_term_within_the_whole_eV": -0.14, "bader_charges_e": {"net_on_the_adsorbate's_atoms": -0.02}, "dipole_of_the_free_adsorbate_debye": 0.12, "work_function_clean_and_covered_eV": [2.97, 2.97], "vibrations": {"about": "Harmonic and unscaled. The slab is fixed. Modes against the surface are rough, and those under 100 cm⁻¹ aren't listed.", "free_per_cm": [2343, 1338, 617, 616], "adsorbed_per_cm": [2333, 1330, 608, 596], "change_of_zero_point_energy_on_adsorption_eV": 0.01}, "structure": {"about": "In Å, from the slab's nearest atom, with z along the outward normal.", "cell_ang": [[10.15, 0.0, 0.0], [-5.075, 8.79, 0.0], [0.0, 0.0, 28.0]], "adsorbate": ["N 1.10 2.60 2.14", "N 1.14 1.47 2.12", "O 1.18 0.29 2.11"], "nearest_atoms_of_the_slab": ["H 0.00 0.00 0.00", "H 0.00 3.03 0.00", "H 2.61 1.52 0.00", "H 2.53 -1.41 0.00", "H 2.53 4.45 0.00", "N 0.00 0.04 -1.01", "N 0.00 2.99 -1.01", "N 2.54 1.51 -1.01", "N 2.54 -1.41 -1.01", "N 2.54 4.44 -1.01"]}}, "as_the_other_functionals_relaxed_it": {"rev-vdW-DF2": {"lattice_longer_by_percent": 0.3, "distance_from_its_N_to_H_ang": 2.5}, "vdW-DF2": {"lattice_longer_by_percent": 2.7, "distance_from_its_O_to_H_ang": 2.48}}, "orbital_levels_from_the_vacuum_eV": {"about": "An empty level within 1.2 eV of the vacuum is left out.", "r²SCAN+rVV10": {"free_adsorbate": {"highest_filled": -8.64, "lowest_empty": -1.22}}}, "runs_below": "They are those on the slab with its adsorbate, and any that ran out of memory. The references' had like inputs, and are left out with their warnings. The first steps were stopped after six on purpose, which the DFT code can call a failure.", "run_times": ["relaxations with a learned potential, and not DFT (111 atoms): 36 s on one shared H100.", "search for poses with the learned potential PET-MAD-S 1.6.0 and D3 (111 atoms): 951 s on 16 vCPUs (AMD EPYC).", "r²SCAN+rVV10 first steps from several poses in the DFT code, 4 runs (111 atoms): 443 to 1,413 s each on 8 vCPUs (AMD EPYC, Intel Xeon).", "r²SCAN+rVV10 relaxation, 4 runs (111 atoms): 463 to 900 s each on 8 vCPUs (AMD EPYC, Intel Xeon).", "r²SCAN+rVV10 forces at displaced structures, for vibrations, in the DFT code (111 atoms): 1,703 s on 8 vCPUs (AMD EPYC).", "run in the DFT code that needed more memory, 2 runs: 1,082 to 1,221 s each on 8 vCPUs (AMD EPYC, Intel Xeon).", "r²SCAN+rVV10 single point (111 atoms): 686 s on 16 vCPUs (Intel Xeon).", "r²SCAN+rVV10 single point (111 atoms): 1,199 s on 8 vCPUs (Intel Xeon).", "rev-vdW-DF2 relaxation, 2 runs (111 atoms): 234 to 1,032 s each on 8 vCPUs (AMD EPYC, Intel Xeon).", "rev-vdW-DF2 single point, 2 runs (111 atoms): 206 to 491 s each on 8 vCPUs (Intel Xeon).", "vdW-DF2 relaxation, 2 runs (111 atoms): 515 to 1,083 s each on 8 vCPUs (AMD EPYC).", "vdW-DF2 single point, 2 runs (111 atoms): 181 to 208 s each on 8 vCPUs (AMD EPYC)."]}